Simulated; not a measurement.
{"formula": "Nb3VRu2", "space_group": "Cmmm", "property": "optical response and colour of a metal", "method": {"name": "r²SCAN", "program": "dft", "known_error": "In our tests on 21 metals, its reflectance near 633 nm missed the measured one by 4 percentage points in the median, but by 19 to 28 in copper, TiN and AuAl₂, and in an earlier test by 38 in VN."}, "notes": ["The spectrum is that of independent particles, without local fields or spin–orbit coupling. The free electrons' damping isn't calculated, but taken as 0.1 eV. The transitions between bands are smeared by 0.1 eV, and their lifetimes, which would smooth peaks and dips, are left out.", "A reflectance is a flat surface's at normal incidence, and the colour is that of its mirror reflection in daylight. They and ε are means over polarisations. The film is free-standing and has that mean ε, and the sunlight is AM1.5G. The sphere is far smaller than the wavelength, and a value for a range is a mean over photon energy.", "The lowest plasmon is taken as the first energy at which ε₁ rises through zero with an ε₂ under 2, or under 5 if that zero is sharp. The strongest peak of energy loss can lie far higher. Over 8 eV ε₁ often grazes zero, so the plasmon can be many eV wide, and another zero could have counted. Its energy hasn't been tested against measurement."], "values": {"unscreened_plasma_energy_of_free_electrons_eV": 4.4, "least_unscreened_plasma_energy_over_polarisations_eV": 3.98, "polarisation_of_plasmon_and_onset": "along a", "lowest_plasmon_eV": 10.67, "interband_onset_eV": null, "reflectance_percent": {"450 nm": 58, "550 nm": 63, "633 nm": 63, "650 nm": 63}, "permittivity_at_633_nm": {"ε1": 1.4, "ε2": 39}, "interband_ε2": {"0.5 eV": 66, "0.75 eV": 60, "1 eV": 54, "1.25 eV": 53, "1.5 eV": 43, "2 eV": 38, "3 eV": 24, "5 eV": 17}, "colour_CIELAB": {"L*": 83, "a*": -1, "b*": 4, "C*": 4}, "sunlight_absorbed_by_an_opaque_piece_percent": 36, "daylight_through_a_10_nm_film_percent": 12, "width_of_hyperbolic_range_eV": 0.0, "absorption_of_a_small_sphere_in_water_um2_per_um3": {"400 to 700 nm": 8.9, "700 to 1350 nm": 2.9}, "mean_interband_ε2_from_800_to_2500_nm": 55}, "structure": {"cell": {"a": 4.463, "b": 13.418, "c": 3.136}, "sites": [["Nb", "2a", 0, 0, 0], ["Nb", "4i", 0, 0.3373, 0], ["V", "2c", 0.5, 0, 0.5], ["Ru", "4j", 0, 0.1684, 0.5]], "relaxed_in": "r²SCAN", "starting_structure": "a calculated one from the Alexandria database"}, "ground_state": {"method": "r²SCAN", "program": "dft", "energy_above_hull_meV_per_atom": 16, "magnetic_order": "none"}, "notes_on_the_results": {"notes": ["The free electrons' plasma energy is 4.40 eV (4.7 along a, 4.0 along b and 4.5 along c). The plasmon is given for light polarised along a, where the crystal conducts best. That polarisation's ε₁ first rises through zero at 0.81 eV, but with an ε₂ of 56 that is too damped to count as a plasmon. The lowest zero that is sharp, or has little loss, is the plasmon at 10.67 eV.", "For light polarised along a, the ε₂ of the transitions between bands is already over 1 at 0.3 eV, the lowest energy that is looked at, so no onset is given. A clear window, in which it stays under 1 just above the plasmon, is looked for only where the plasmon lies under 5 eV.", "At 633 nm, by axis, ε is 3.4 + 34i along a, −0.85 + 38i along b and 1.5 + 44i along c. Depending on the polarisation, it reflects 61% along a, 64% along b and 65% along c, a contrast of 4 points.", "The absorption of a small sphere of it in water has no strong, clear peak between 0.5 and 5 eV, but rises to 30 μm² per μm³ by 5 eV. The sphere's plasmon needs ε₁ near −3.5 and a small ε₂.", "From 2.52 eV to 3.38 eV, ε₁ is negative for one polarisation and positive for another, and that is the widest of several such stretches. But to count as hyperbolic it has to be larger in size than ε₂ in both, and no such range is 0.05 eV wide. Within that stretch it comes nearest at 2.96 eV, where ε is 5.4 + 24i along a, 1.4 + 25i along b and −6.1 + 23i along c."]}, "run_times": {"this_property": ["r²SCAN single point with independent-particle optics (6 atoms, 640 k-points, 160-point k-mesh for the optics, 103 bands, k·p interpolation between the k-points): 79 s on 4 vCPUs (AMD EPYC)."]}}